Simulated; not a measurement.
{"formula": "Pd5AuIn4", "space_group": "P4/mmm", "property": "plasma frequency and Fermi velocity", "method": {"name": "r²SCAN", "program": "The DFT code and BoltzTraP2 26.3.1", "known_error": "In our tests on 28 metals, its plasma frequencies missed the measured ones by 13% in the median and were mostly too high, most of all in the magnets Fe and FeSn, at 1.7 and 2.6 times the measured."}, "notes": ["BoltzTraP2 interpolated the bands from 1890 irreducible k-points. The sums over the Fermi surface are at 300 K, without spin–orbit coupling. The plasma frequency is Drude's, unscreened. All electrons are taken to have one mean free path λ, which isn't calculated. Correlations that make electrons heavier are left out."], "values": {"plasma_frequency_eV": 6.66, "rms_fermi_velocity_1e5_m_per_s": 9.47, "resistivity_times_mean_free_path_1e-16_ohm_m2": 10.8, "lowest_plasma_frequency_eV": 5.61, "highest_plasma_frequency_eV": 7.12, "resistivity_times_mean_free_path_along_best_axis_1e-16_ohm_m2": 9.58, "resistivity_times_mean_free_path_along_worst_axis_1e-16_ohm_m2": 14.6}, "structure": {"cell": {"a": 3.293, "c": 15.824}, "sites": [["Pd", "1a", 0, 0, 0], ["Pd", "2g", 0, 0, 0.204], ["Pd", "2g", 0, 0, 0.3994], ["Au", "1d", 0.5, 0.5, 0.5], ["In", "2h", 0.5, 0.5, 0.1019], ["In", "2h", 0.5, 0.5, 0.3069]], "relaxed_in": "r²SCAN", "starting_structure": "a calculated one from the Alexandria database"}, "ground_state": {"method": "r²SCAN", "program": "dft", "energy_above_hull_meV_per_atom": 27, "magnetic_order": "none"}, "notes_on_the_results": {"notes": ["The plasma frequency is 7.12 eV in the ab plane and 5.61 along c, with a root mean square of 6.66. On their own k-mesh, these sums have 0.32 states per eV and atom at the Fermi level.", "The resistivity times λ is 9.58 × 10⁻¹⁶ Ω m² in the ab plane and 14.6 along c, with a harmonic mean of 10.8."]}, "run_times": {"this_property": ["r²SCAN single point with band energies (10 atoms, 288 k-points, bands at 56 k-points): 18 s on 4 vCPUs (Intel Xeon).", "r²SCAN single point with band energies, 9 runs (10 atoms, 288 k-points): from 13 s (bands at 128 k-points) to 45 s (bands at 304 k-points) on 16 vCPUs, summing to 4.0 min.", "BoltzTraP2, band interpolation and Boltzmann transport, 5 runs (10 atoms, 8 bands): from 15 s (56 irreducible k-points) to 39 s (1,890 irreducible k-points) on 4 vCPUs (AMD EPYC), summing to 1.8 min.", "Together these used 72 vCPU-minutes."]}}